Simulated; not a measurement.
{"formula": "Ba3SrTe2O9", "space_group": "P-3m1", "property": "optical response and colour of a metal", "method": {"name": "r²SCAN", "program": "dft", "known_error": "In our tests on 21 metals, its reflectance near 633 nm missed the measured one by 4 percentage points in the median, but by 19 to 28 in copper, TiN and AuAl₂, and in an earlier test by 38 in VN."}, "notes": ["The spectrum is that of independent particles, without local fields or spin–orbit coupling. The free electrons' damping isn't calculated, but taken as 0.1 eV. The transitions between bands are smeared by 0.1 eV, and their lifetimes, which would smooth peaks and dips, are left out.", "A reflectance is a flat surface's at normal incidence, and the colour is that of its mirror reflection in daylight. They and ε are means over polarisations. The film is free-standing and has that mean ε, and the sunlight is AM1.5G. The sphere is far smaller than the wavelength, and a value for a range is a mean over photon energy. The dip is the lowest clear local minimum from 390 to 750 nm, and its place is only rough."], "caution": "Some of these results are doubtful; see the notes after them.", "structure": {"cell": {"a": 6.115, "c": 7.451}, "sites": [["Ba", "1a", 0, 0, 0], ["Ba", "2d", "1/3", "2/3", 0.3204], ["Sr", "1b", 0, 0, 0.5], ["Te", "2d", "1/3", "2/3", 0.8324], ["O", "3e", 0.5, 0, 0], ["O", "6i", 0.1823, 0.8177, 0.6862]], "relaxed_in": "r²SCAN", "starting_structure": "a calculated one from the Alexandria database"}, "values": {"unscreened_plasma_energy_of_free_electrons_eV": null, "polarisation_of_plasmon_and_onset": "none, as they are those of the mean ε", "lowest_plasmon_eV": null, "interband_onset_eV": null, "reflectance_percent": {"450 nm": 8, "550 nm": 7, "633 nm": 19, "650 nm": 22}, "permittivity_at_633_nm": {"ε1": 1.3, "ε2": 1.6}, "dip_in_reflectance": {"wavelength_nm": 520, "reflectance_percent": 6}, "interband_ε2": {"0.5 eV": 9.0, "0.75 eV": 6.7, "1 eV": 6.6, "1.25 eV": 6.3, "1.5 eV": 4.3, "2 eV": 1.4, "3 eV": 0.32, "5 eV": 1.5}, "colour_CIELAB": {"L*": 36, "a*": 21, "b*": 5, "C*": 21}, "sunlight_absorbed_by_an_opaque_piece_percent": 79, "daylight_through_a_10_nm_film_percent": 90, "width_of_hyperbolic_range_eV": 0.0, "absorption_of_a_small_sphere_in_water_um2_per_um3": {"400 to 700 nm": 8.2, "700 to 1350 nm": 12}, "mean_interband_ε2_from_800_to_2500_nm": 6.5}, "ground_state": {"method": "r²SCAN", "program": "dft", "energy_above_hull_meV_per_atom": 100, "magnetic_order": "none"}, "notes_on_the_results": {"notes": ["In this method it is a semimetal, whose few free carriers depend on how the Fermi level is smeared. Their plasma energy comes out about 0.6 eV (0.8 across c and 0.2 along c), which is too rough to count as a value, and the plasmon gets none either.", "Up to 8 eV, the mean ε₂ of the transitions between bands has a local peak of 1.7 at 4.7 eV. It is already over 1 at 0.3 eV, the lowest energy that is looked at, so no onset is given. But it falls under 1 higher up. Counting only energies below 5 eV, it stays there longest from 2.16 eV, and that stretch ends at 4.32 eV.", "At 633 nm, by axis, ε is −0.20 + 2.0i across c and 4.4 + 0.80i along c. Depending on the polarisation, it reflects 22% across c and 13% along c, a contrast of 9 points.", "Between 0.5 and 5 eV, a small sphere of it in water absorbs with its most prominent peak at 1.84 eV, where its cross-section for each volume is 25 μm² per μm³ and ε is −0.76 + 3.0i for the polarisation that absorbs most. The sphere's plasmon needs ε₁ near −3.5 and a small ε₂.", "From 1.40 eV to 1.99 eV, ε₁ is negative for one polarisation and positive for another. But to count as hyperbolic it has to be larger in size than ε₂ in both, and no such range is 0.05 eV wide. Within that stretch it comes nearest at 1.84 eV, where ε is −0.76 + 3.0i across c and 4.4 + 0.87i along c.", "The remaining notes are on the crystal's structure and ground state.", "The ground state's bands, in r²SCAN, touch or overlap only slightly, and that functional can close a real gap."]}, "run_times": {"this_property": ["r²SCAN single point with independent-particle optics (15 atoms, 144 k-points, 157 bands, k·p interpolation between the k-points): 60 s on 4 vCPUs (AMD EPYC)."]}}